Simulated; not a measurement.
{"formula": "La6Ir3Ag", "space_group": "P2_1/m", "property": "Bader charges", "method": {"name": "r²SCAN, with Bader's analysis of the density", "program": "our DFT code", "known_error": "In our tests on over 100 crystals, our DFT code's and VASP's mean charges of an element differed by 0.01 e in the median, and by about 0.3 e at most, in perchlorates, where our DFT code's match a calculation with all the electrons."}, "notes": ["Sites are numbered by element in the order of the structure's list, and are given only where an element's atoms differ by 0.05 e or more.", "A Bader charge is not an oxidation state: in a salt it's usually smaller, and in an alloy it also counts how the atoms share the space.", "Our own script averages the atoms' charges, and gives any maximum of the density on a bond between two like atoms of a non-metal or metalloid to those atoms.", "Electrons between the atoms, as in an electride, count as an atom's unless the density has a maximum there.", "The values leave out spin–orbit coupling."], "values": {"mean_charges_e": {"La": 1.26, "Ir": -2.08, "Ag": -1.34}, "charges_of_unlike_sites_e": {"La1": 1.3, "La2": 1.27, "La3": 1.28, "La4": 1.31, "La5": 1.25, "La6": 1.17, "Ir1": -2.05, "Ir2": -2.04, "Ir3": -2.16}, "mean_basin_volumes_Å3": {"La": 26.5, "Ir": 35.6, "Ag": 37.3}}, "structure": {"cell": {"a": 12.237, "b": 4.281, "c": 12.289, "beta": 109.62}, "sites": [["La", "2e", 0.0454, 0.25, 0.372], ["La", "2e", 0.2386, 0.25, 0.7895], ["La", "2e", 0.411, 0.25, 0.5703], ["La", "2e", 0.447, 0.25, 0.1054], ["La", "2e", 0.7359, 0.25, 0.7329], ["La", "2e", 0.9042, 0.25, 0.0485], ["Ir", "2e", 0.4217, 0.25, 0.3394], ["Ir", "2e", 0.669, 0.25, 0.0481], ["Ir", "2e", 0.997, 0.25, 0.7973], ["Ag", "2e", 0.7994, 0.25, 0.4359]], "relaxed_in": "r²SCAN", "starting_structure": "a calculated one from the Alexandria database"}, "ground_state": {"method": "r²SCAN", "program": "our DFT code", "energy_above_hull_meV_per_atom": 8, "magnetic_order": "none"}, "run_times": {"this_property": ["Our DFT code, r²SCAN single point with Bader charges (20 atoms, 144 k-points): 42 s on 16 vCPUs (AMD EPYC)."]}}